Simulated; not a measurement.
{"formula": "RaPb2(CO3)2F2", "space_group": "R-3m", "property": "refractive index and optical absorption", "method": {"name": "r²SCAN with spin–orbit coupling, by independent particles, with the shift that would give HSE06's gap without the coupling, and without excitons, local fields or phonons", "program": "dft", "known_error": "In our tests it missed 15 measured gaps of compounds of Tl, Pb or Bi by 0.4 eV on average, mostly too low, and eight refractive indices were 4% too high."}, "notes": ["Each transition is smeared by 0.1 eV, which limits how well an onset is placed.", "Local fields would lower the index and the absorption most for light polarised perpendicular to its layers. In our tests on four layered semiconductors, that index less the one within the layers was 0.2 to 0.6 too high, so a large birefringence may be half the real one, and a small one many times too small or of the wrong sign.", "In our tests on five halides of Tl or Pb, HSE06's gap with the coupling was 0.4 to 1.0 eV narrower than the measured one.", "The remaining notes are on the crystal's structure and ground state.", "Nearly all the compounds of Ra from which the hull is built are copies of like elements' compounds, so a missing competing phase is likelier than usual.", "The gap in r²SCAN+rVV10 is typically 20 to 30% too narrow, by our tests.", "With spin–orbit coupling a gap in r²SCAN+rVV10 is usually too narrow, so it needn't be nearer the real one than the gap without."], "values": {"refractive_index_at_long_wavelengths": 1.93, "electronic_permittivity": 3.73, "refractive_index_at_589_nm": 1.98, "refractive_index_at_589_nm_by_polarisation": {"across c": 2.05, "along c": 1.83}, "birefringence_at_long_wavelengths": 0.196, "birefringence_at_589_nm": 0.22, "abbe_number": 28, "onset_of_direct_absorption_at_1_per_μm_eV": 5.03, "onset_above_band_gap_eV": 0.03, "onset_of_direct_absorption_at_10_per_μm_eV": 5.03, "direct_absorption_at_589_nm_per_μm": 0, "efficiency_of_an_ideal_solar_cell_0.5_μm_thick_by_direct_absorption_percent": 0.0}, "structure": {"cell": {"a": 5.18, "c": 23.477}, "sites": [["Ra", "3a", 0, 0, 0], ["Pb", "6c", 0, 0, 0.2139], ["C", "6c", 0, 0, 0.4326], ["O", "18h", 0.1434, 0.8566, 0.5667], ["F", "6c", 0, 0, 0.3089]], "relaxed_in": "r²SCAN+rVV10", "starting_structure": "a guess, made by putting other elements into another crystal's structure, with its cell estimated from like compounds, by learned potentials and a fit to DFT's volumes"}, "ground_state": {"method": "r²SCAN+rVV10", "program": "dft", "energy_above_hull_meV_per_atom": 0, "magnetic_order": "none"}, "notes_on_the_results": {"notes": ["Every transition is moved up by 0.71 eV, which without the coupling would make the least direct gap 5.42 eV, as in HSE06. The coupling narrows r²SCAN's least direct gap by 0.39 eV, to 4.32 eV, which the shift makes 5.03 eV. It narrows r²SCAN's band gap by 0.40 eV, and the same change turns the 5.40 eV in HSE06 into 5.00 eV.", "Up to 12 eV, the mean ε₂, smoothed by 0.1 eV, has peaks of 4.3 at 5.2 eV, 3.6 at 6.0 eV and 5.9 at 8.8 eV.", "Without the coupling, by the same functional and shift, absorption would reach 1 per μm at 5.42 eV, which is 0.02 eV above its band gap of 5.40 eV; the index at 589 nm would be 1.95; the Abbe number would be 32.5; a film's efficiency would be 0.0%."]}, "run_times": {"this_property": ["r²SCAN single point, 2 runs (13 atoms): 8 s (49 k-points) and 16 s (196 k-points) on 4 vCPUs (Intel Xeon).", "r²SCAN single point with band energies, 3 runs (13 atoms, 49 k-points): from 8 s (bands at 15 k-points) to 16 s (bands at 52 k-points) on 4 vCPUs (Intel Xeon), summing to 38 s.", "HSE06 single point with band energies (13 atoms, 32 k-points, bands at 2 k-points): 26 s on 16 vCPUs (Intel Xeon).", "r²SCAN+SOC single point with band energies (13 atoms, 49 k-points, with a search for the band edges over many further k-points): 3.0 min on 16 vCPUs (Intel Xeon).", "r²SCAN+SOC single point with independent-particle optics (13 atoms, 108 k-points, 6,912-point k-mesh for the optics, 90 empty bands): 27 min on 32 vCPUs (Intel Xeon).", "r²SCAN single point with independent-particle optics (13 atoms, 108 k-points, 6,912-point k-mesh for the optics, 45 empty bands): 3.8 min on 16 vCPUs (Intel Xeon).", "r²SCAN single point with independent-particle optics (13 atoms, 108 k-points, 45 empty bands, k·p interpolation between the k-points): 7.8 min on 4 vCPUs (Intel Xeon).", "Together these used 17 vCPU-hours."]}}